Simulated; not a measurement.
{"property": "hyperfine couplings of a paramagnetic defect, as ESR and ENDOR would see them", "host": "polar orthorhombic HfO₂", "formula": "HfO2", "defect": "F on a site of O", "symbol": "F_O", "charge": 0, "spin_S": "1/2", "lies_on": "site 1 of O's 2 kinds (3 Hf at a mean 2.10 Å in the crystal)", "method": "Every coupling is calculated by DFT, and not measured, in the plane-wave PAW program VASP 6.6.1 (a patched build), with the tensors as in Szász, Hornos, Marsman and Gali (Phys. Rev. B 88, 075202). Each is under its method's name: the screened hybrid HSE06; DD-PBE0, an unscreened hybrid with a share of 1/ε∞ = 0.212 of exact exchange (with ε∞ from r²SCAN in our DFT code); the meta-GGA r²SCAN; or the GGA PBEsol. With less exact exchange a trapped carrier tends to spread further. The cell has 144 sites, on r²SCAN's lattice from our DFT code, with the Γ point alone, a cutoff of 400 eV and the PAW files F, Hf_sv and O. The starting structure and the spin came from an earlier search over sites, shapes and spins, in r²SCAN and HSE06 in our DFT code. HSE06 relaxed it at that spin, aiming at forces under 0.05 eV/Å. Each method was then made self-consistent at that one structure and spin, from HSE06's orbitals. The contact term includes VASP's perturbative term for the core's polarisation at F and O, which VASP finds with a GGA's potential in every method. It leaves out the frozen core's polarisation at Hf. No quadrupole coupling is given for Hf, as the field gradient there depends too much on the PAW file or on spin–orbit coupling. The calculation is scalar-relativistic, with no spin–orbit coupling, and so has no g shift and no orbital term. It has no vibrations either. Nuclear spins, moments and abundances are from EasySpin's table, after Stone (IAEA INDC(NDS)-0658 and 0650).", "lab_check": "Couplings of a host's own d metal, or of a guest like it, with spin in its d shell are hardly checked, and may be as poor as those of other transition metals. For transition-metal guests' own nuclei, the method missed its check against 28 measured couplings: HSE06's median error in a coupling's size was 39%, with 8 within 30%. DD-PBE0's was 39%, r²SCAN's 51% and PBEsol's 48%. Even the 16 d³ and d⁵ ions of V to Fe, which have little orbital moment, were all too small in size in HSE06, by 30 to 57%. The 5 d⁷ and d⁸ ions of Co, Ni and Cu, whose orbital term is left out, were all too large, by 15 to 216%. For nuclei other than transition-metal guests' own, the method passed its check against 73 measured couplings of 45 centres: HSE06's median error in a coupling's size was 7%, with 65 within 30%. DD-PBE0's was 7%, r²SCAN's 10% and PBEsol's 19%. HSE06's median error in 16 measured quadrupole couplings' sizes was 8%, and 58 of 71 centres had the point group of their source's model. Signs weren't checked, and many of the measured values were read from abstracts or from others' tables. Another 8 measured centres have no finished calculation.", "known_error": "In tests in HSE06 on a few centres, the largest coupling of the atom with the most spin changed by up to 7% in a cell twice as large (5 centres, in SiC, AlN, Si₃N₄ and HfO₂), by up to 3% with a higher cutoff and finer grids (9 centres), and by under 1% when relaxed further (10). In the first two of those tests, weaker couplings changed by up to 11% and 6%. All of those were at the Γ point. For five more centres in smaller cells of InGaZnO₄, In₂O₃ and ZnO, three of them at a mean-value point, the higher cutoff and finer grids changed none by over 4%. In narrower gaps the spin reaches further, and the errors are larger: for Se⁺ in Si, in PBEsol, 512 sites on a mesh changed the nearest Si's coupling by about 20%, and a weaker one by over a factor of two. Each PAW file was tested on a few small radicals or free ions, against all-electron X2C in PySCF in the same functional, with the coupling's operator by our own code. Each isotope below has VASP's error in a for the worst test with s-like spin, and for the worst with pure p or d spin, whose a comes from polarisation alone, where there was such a test. Those errors are percentages of the all-electron HSE06 value, and a positive one lies on the side away from zero. With p or d spin, much of r²SCAN's and PBEsol's difference from HSE06 in a is this error in the core's treatment, so b and the atoms' spins compare the functionals more fairly. The field gradients weren't tested in that way. Quadrupole couplings of B, Zn, Ga, Ge and In may be somewhat off. Searching 61 defects again, with three times the random moves, found a lower state at 7 of their 183 stable charges (4%).", "definitions": "Couplings are for H = S·A·I, with the state's whole spin S, and include the sign of the isotope's magnetic moment. The isotropic part a is the contact term. The axial part b is half of the dipolar principal value of largest size, so an axial tensor has a + 2b along its axis and a − b across it. At g = 2, 28.0 MHz splits a line by 1 mT. Vzz is the electric field gradient's principal value of largest size, and η is |Vxx − Vyy|/|Vzz|. In the methods other than HSE06, b and Vzz are from the principal values whose axes lie nearest to HSE06's. An atom's spin is the net spin, in electrons, of all the space that is nearer to it than to any other atom, so a vacancy's is shared among its neighbours. The parts by angular momentum are those within its PAW sphere, which misses much of a diffuse orbital and can take in some of a neighbour's. Places are in Å from the defect's middle. They and the axes are in the Cartesian frame of the primitive cell below. A small v is a vacancy.", "notes": ["In the search this charge was never the lowest, at any Fermi level in the gap, so it would be seen only out of equilibrium, as after light or irradiation.", "Spin lies in the d shell of Hf. Except in high-spin d⁵ and octahedral d³, the missing orbital term can change its couplings by up to a factor of three, or even their sign.", "In the search for starts this host's cell held electrons even around isovalent Zr, so a weakly held electron may be partly the host's own."], "structure_in_HSE06": {"in_words": "One F lies on a 3-fold site of O, with 3 Hf at 2.19 to 2.28 Å and 7 O at 2.49 to 2.83 Å.", "atoms_as_element_x_y_z_spin": ["F 0.00 0.00 0.00 0.01", "Hf 1.03 -1.76 0.80 0.28", "Hf -1.86 1.08 0.73 0.00", "Hf 0.55 1.08 -1.93 0.00", "O -0.75 2.30 -0.59 0.00", "O 2.52 -0.53 -0.18 0.07", "O -2.60 -0.64 -0.03 0.00", "O -1.23 0.04 2.47 0.00", "O -0.70 -2.63 -0.59 0.01", "O -1.21 0.05 -2.53 0.00", "O 1.85 2.05 -0.60 0.00", "O 1.38 -0.66 2.52 0.03", "Hf 3.12 -1.68 3.17 0.22"]}, "spin_on_all_atoms_by_element": {"HSE06": {"F": 0.01, "Hf": 0.64, "O": 0.35}, "DD-PBE0": {"F": 0.01, "Hf": 0.64, "O": 0.35}, "r²SCAN": {"F": 0.01, "Hf": 0.65, "O": 0.35}, "PBEsol": {"F": 0.01, "Hf": 0.64, "O": 0.35}}, "isotopes": {"¹⁹F": {"I": "1/2", "γ/2π_MHz/T": 40.078, "natural_abundance_percent": 100.0, "tests_on_radicals": {"with s-like spin": {"all_electron_a_in_HSE06_MHz": 999, "VASP's_error_percent": {"HSE06": -1, "r²SCAN": 7, "PBEsol": 0}}, "with pure p spin": {"all_electron_a_in_HSE06_MHz": 153, "VASP's_error_percent": {"HSE06": 32, "r²SCAN": 205, "PBEsol": 59}}, "VASP's_error_in_b_in_HSE06_percent": 1}}, "¹⁷⁷Hf": {"I": "7/2", "γ/2π_MHz/T": 1.728, "Q_barn": 3.37, "natural_abundance_percent": 18.6, "tests_on_radicals": {"with pure d spin": "none", "with s-like spin": {"all_electron_a_in_HSE06_MHz": 511, "VASP's_error_percent": {"HSE06": 10, "r²SCAN": 10, "PBEsol": 12}}, "VASP's_error_in_b_in_HSE06_percent": -7}}, "¹⁷O": {"I": "5/2", "γ/2π_MHz/T": -5.774, "Q_barn": -0.0256, "natural_abundance_percent": 0.038, "tests_on_radicals": {"with s-like spin": {"all_electron_a_in_HSE06_MHz": -275, "VASP's_error_percent": {"HSE06": 3, "r²SCAN": 15, "PBEsol": 6}}, "with pure p spin": {"all_electron_a_in_HSE06_MHz": -58.8, "VASP's_error_percent": {"HSE06": 5, "r²SCAN": 69, "PBEsol": 19}}, "VASP's_error_in_b_in_HSE06_percent": 2}}}, "about_the_shells": "No symmetry was imposed on the runs. The approximate point group has those of the crystal's operations that keep the nearby atoms within 0.07 Å (0.2 Å in a flexible network, if its bonds match), and the main spins and their couplings within 15%, in HSE06 or on a mesh if one was run. Spins and tensors are averaged over it, since the supercell and its k-point often have less symmetry than the defect. Where they split like nuclei by more than that, the group found is too low. A shell is the nuclei of one element that lie about as far from the defect's middle and whose principal values match within about 5% of the largest, by symmetry or by chance. Its values are their mean, and its place, neighbours and axis are those of one of them. Only the defect's own atoms, those with the most spin and the most strongly coupled are given, and none that lies nearly as close to the defect's image in the next cell. The values are for one frozen structure, whose spin can be gathered on fewer atoms than ESR finds. A real centre that hops or tunnels between like distortions shows their average, and one on another of the host's sites may differ.", "approximate_point_group": "C1", "shells": [{"nucleus": "¹⁹F", "count": 1, "role": "the defect's own", "place_Å": "0.00 0.00 0.00", "from_the_nearest_atom_with_the_most_spin_Å": 2.19, "neighbours": "3 Hf at 2.19 to 2.28 Å and 1 O at 2.49 Å", "spin_on_each_atom": {"HSE06": 0.008, "DD-PBE0": 0.008, "r²SCAN": 0.008, "PBEsol": 0.008}, "isotropic_a_MHz": {"HSE06": -4.29, "DD-PBE0": -3.92, "r²SCAN": 0.67, "PBEsol": -3.55}, "core's_part_of_a_in_HSE06_MHz": 0.04, "axial_b_MHz": {"HSE06": 3.28, "DD-PBE0": 3.25, "r²SCAN": 2.87, "PBEsol": 3.01}, "principal_values_in_HSE06_MHz": [-8.21, -6.94, 2.28], "axis_of_b_in_HSE06": "0.91 0.37 0.18"}, {"nucleus": "¹⁷⁷Hf", "count": 1, "place_Å": "0.48 -4.03 3.25", "from_the_nearest_atom_with_the_most_spin_Å": 3.38, "neighbours": "7 O at 2.06 to 2.22 Å", "spin_on_each_atom": {"HSE06": 0.02, "DD-PBE0": 0.021, "r²SCAN": 0.023, "PBEsol": 0.027}, "spin_in_its_sphere_in_HSE06": {"s": 0.001, "p": 0.001, "d": 0.019}, "isotropic_a_MHz": {"HSE06": 30.7, "DD-PBE0": 30.9, "r²SCAN": 26.8, "PBEsol": 28.8}, "axial_b_MHz": {"HSE06": -0.96, "DD-PBE0": -0.99, "r²SCAN": -0.93, "PBEsol": -1.16}, "principal_values_in_HSE06_MHz": [32.3, 31.1, 28.8], "axis_of_b_in_HSE06": "0.58 -0.36 0.73"}, {"nucleus": "¹⁷O", "count": 1, "place_Å": "2.52 -0.53 -0.18", "from_the_nearest_atom_with_the_most_spin_Å": 2.17, "neighbours": "3 Hf at 2.03 to 2.17 Å", "spin_on_each_atom": {"HSE06": 0.071, "DD-PBE0": 0.071, "r²SCAN": 0.069, "PBEsol": 0.064}, "spin_in_its_sphere_in_HSE06": {"s": 0.002, "p": 0.021}, "isotropic_a_MHz": {"HSE06": -13.7, "DD-PBE0": -13.5, "r²SCAN": -17.3, "PBEsol": -10.1}, "core's_part_of_a_in_HSE06_MHz": 3.78, "axial_b_MHz": {"HSE06": -5.43, "DD-PBE0": -5.41, "r²SCAN": -5.53, "PBEsol": -4.78}, "principal_values_in_HSE06_MHz": [-24.6, -8.42, -8.14], "axis_of_b_in_HSE06": "0.58 -0.51 0.64", "quadrupole_coupling_eQVzz/h_MHz": {"HSE06": 2.0, "DD-PBE0": 1.95, "r²SCAN": 1.78, "PBEsol": 1.6}, "η_in_HSE06": 0.39}, {"nucleus": "¹⁷O", "count": 1, "place_Å": "2.00 -3.21 2.04", "from_the_nearest_atom_with_the_most_spin_Å": 2.14, "neighbours": "4 Hf at 2.12 to 2.21 Å", "spin_on_each_atom": {"HSE06": 0.095, "DD-PBE0": 0.095, "r²SCAN": 0.092, "PBEsol": 0.086}, "spin_in_its_sphere_in_HSE06": {"s": 0.001, "p": 0.024}, "isotropic_a_MHz": {"HSE06": -9.69, "DD-PBE0": -9.37, "r²SCAN": -15.5, "PBEsol": -5.19}, "core's_part_of_a_in_HSE06_MHz": 4.59, "axial_b_MHz": {"HSE06": -7.33, "DD-PBE0": -7.31, "r²SCAN": -7.34, "PBEsol": -6.46}, "principal_values_in_HSE06_MHz": [-24.3, -2.79, -1.92], "axis_of_b_in_HSE06": "0.54 0.73 -0.43", "quadrupole_coupling_eQVzz/h_MHz": {"HSE06": 0.81, "DD-PBE0": 0.8, "r²SCAN": 0.81, "PBEsol": 0.78}, "η_in_HSE06": 0.89}, {"nucleus": "¹⁷⁷Hf", "count": 1, "role": "the one with the most spin in HSE06", "place_Å": "1.03 -1.76 0.80", "neighbours": "6 O at 2.06 to 2.38 Å and 1 F at 2.19 Å", "spin_on_each_atom": {"HSE06": 0.276, "DD-PBE0": 0.271, "r²SCAN": 0.263, "PBEsol": 0.233}, "spin_in_its_sphere_in_HSE06": {"s": 0.002, "p": 0.003, "d": 0.242}, "isotropic_a_MHz": {"HSE06": -10.1, "DD-PBE0": -7.31, "r²SCAN": -12.6}, "axial_b_MHz": {"HSE06": 6.59, "DD-PBE0": 6.77, "r²SCAN": 5.07, "PBEsol": 6.58}, "principal_values_in_HSE06_MHz": [-21.4, -12.0, 3.08], "axis_of_b_in_HSE06": "0.98 0.06 0.20"}, {"nucleus": "¹⁷⁷Hf", "count": 1, "place_Å": "3.12 -1.68 3.17", "from_the_nearest_atom_with_the_most_spin_Å": 3.16, "neighbours": "7 O at 2.06 to 2.25 Å", "spin_on_each_atom": {"HSE06": 0.217, "DD-PBE0": 0.215, "r²SCAN": 0.213, "PBEsol": 0.195}, "spin_in_its_sphere_in_HSE06": {"s": 0.001, "p": 0.004, "d": 0.174}, "isotropic_a_MHz": {"HSE06": -6.2, "DD-PBE0": -4.79, "r²SCAN": -10.5}, "axial_b_MHz": {"HSE06": 8.1, "DD-PBE0": 8.26, "r²SCAN": 7.11, "PBEsol": 7.9}, "principal_values_in_HSE06_MHz": [-16.5, -12.1, 10.0], "axis_of_b_in_HSE06": "0.07 -0.22 0.97"}, {"nucleus": "¹⁷⁷Hf", "count": 1, "place_Å": "5.75 -4.00 3.23", "from_the_nearest_atom_with_the_most_spin_Å": 5.77, "neighbours": "7 O at 2.03 to 2.27 Å", "spin_on_each_atom": {"HSE06": 0.004, "DD-PBE0": 0.004, "r²SCAN": 0.004, "PBEsol": 0.004}, "spin_in_its_sphere_in_HSE06": {"d": 0.003}, "isotropic_a_MHz": {"HSE06": 14.0, "DD-PBE0": 14.2, "r²SCAN": 13.3, "PBEsol": 14.8}, "axial_b_MHz": {"HSE06": 0.35, "DD-PBE0": 0.36, "r²SCAN": 0.32, "PBEsol": 0.38}, "principal_values_in_HSE06_MHz": [14.7, 13.8, 13.4], "axis_of_b_in_HSE06": "-0.52 0.81 -0.28"}, {"nucleus": "¹⁷⁷Hf", "count": 1, "place_Å": "3.49 -3.96 0.70", "from_the_nearest_atom_with_the_most_spin_Å": 3.3, "neighbours": "7 O at 2.07 to 2.19 Å", "spin_on_each_atom": {"HSE06": 0.07, "DD-PBE0": 0.072, "r²SCAN": 0.07, "PBEsol": 0.082}, "spin_in_its_sphere_in_HSE06": {"p": 0.001, "d": 0.058}, "isotropic_a_MHz": {"HSE06": -10.0, "DD-PBE0": -9.65, "r²SCAN": -15.5, "PBEsol": -7.05}, "axial_b_MHz": {"HSE06": 2.15, "DD-PBE0": 2.26, "r²SCAN": 1.88, "PBEsol": 2.71}, "principal_values_in_HSE06_MHz": [-12.7, -11.7, -5.74], "axis_of_b_in_HSE06": "-0.08 0.99 0.12"}], "agreement_between_methods": {"about": "Each is against HSE06. The overlap is 1 − Σ|s − s′|/Σ(|s| + |s′|) over all atoms, and is 1 where their spins are the same. The counts and the mean are over the shells above that have a principal value of 5 MHz or more in HSE06, and the mean is of the changes' sizes, in the principal value whose axis lies nearest to that of HSE06's largest. DD-PBE0 has nearly HSE06's share of exact exchange in this host, so their agreement is little test.", "DD-PBE0": {"overlap_of_the_atoms'_spins": 0.99, "shells_with_the_same_sign_of_a": "8 of 8", "same_strongest_shell": true, "mean_change_in_the_largest_principal_value_percent": 4}, "r²SCAN": {"overlap_of_the_atoms'_spins": 0.97, "shells_with_the_same_sign_of_a": "7 of 8", "same_strongest_shell": false, "mean_change_in_the_largest_principal_value_percent": 22}, "PBEsol": {"overlap_of_the_atoms'_spins": 0.91, "shells_with_the_same_sign_of_a": "6 of 8", "same_strongest_shell": true, "mean_change_in_the_largest_principal_value_percent": 26}}, "host_crystal": {"space_group": "Pca2_1", "primitive_cell_Å": ["0.0000 5.0301 0.0000", "0.0000 0.0000 5.0588", "5.2461 0.0000 0.0000"], "supercell_matrix": [[-2, 1, -1], [1, -2, -1], [-1, -2, 1]], "nearest_image_Å": 12.4}, "run_times": ["a rough start in PBEsol or PBEsol+U, an HSE06 relaxation, and the couplings in HSE06 and then in the three other methods, in VASP (144 atoms): 5,444 s on 16 vCPUs (AMD EPYC)."]}